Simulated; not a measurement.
{"formula": "NaTl3W2O8", "space_group": "P-3m1", "property": "spin–orbit splittings at the band edges", "method": {"name": "r²SCAN with spin–orbit coupling", "program": "dft", "known_error": "In our tests on 11 semiconductors with no atom heavier than tellurium, r²SCAN's split-off energies were typically 5% under the measured ones (in Carrier and Wei, arXiv:cond-mat/0403409), while its gaps are usually too narrow, and its spin splittings have had only one test against measurement (Sakano et al., arXiv:1205.3005)."}, "notes": ["The bands, and so the gap, were made self-consistent with spin–orbit coupling, with no atom moved.", "The crystal has an inversion, which with time reversal keeps every level twofold, so no band's spins are split.", "The remaining notes are on the crystal's structure and ground state.", "In a wide-gap oxide of Ti, V, Nb, Ta, Mo or W, the gap in r²SCAN is typically 0 to 15% below the measured edge of absorption, by our tests.", "With spin–orbit coupling a gap in r²SCAN is usually too narrow, so it needn't be nearer the real one than the gap without."], "structure": {"cell": {"a": 6.105, "c": 7.78}, "sites": [["Na", "1a", 0, 0, 0], ["Tl", "1b", 0, 0, 0.5], ["Tl", "2d", "1/3", "2/3", 0.1656], ["W", "2d", "1/3", "2/3", 0.7135], ["O", "2d", "1/3", "2/3", 0.4849], ["O", "6i", 0.1749, 0.8251, 0.7922]], "relaxed_in": "r²SCAN", "starting_structure": "a calculated one from the Alexandria database"}, "values": {"r²SCAN_gap_without_the_coupling_eV": 3.86, "r²SCAN_gap_with_the_coupling_eV": 3.64, "valence_top_at": "Γ", "conduction_bottom_at": "L", "valence_spin_splitting_meV": 0, "valence_spin_splitting_coefficient_α_eV_Å": 0, "conduction_spin_splitting_meV": 0, "conduction_spin_splitting_coefficient_α_eV_Å": 0}, "ground_state": {"method": "r²SCAN", "program": "dft", "energy_above_hull_meV_per_atom": 1, "magnetic_order": "none"}, "notes_on_the_results": {"notes": ["Without the coupling, neither edge is a threefold level that lies clear of the other bands, so no split-off energy is given."]}, "run_times": {"this_property": ["r²SCAN+SOC single point with band energies (14 atoms, 36 k-points, with a search for the band edges over many further k-points): 6 s on 16 vCPUs (AMD EPYC)."]}}